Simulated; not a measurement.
{"formula": "Sr2AgBr5", "space_group": "C2/c", "property": "refractive index and optical absorption", "method": {"name": "r²SCAN+rVV10 by independent particles, moved to HSE06's gap, without excitons, local fields, phonons or spin–orbit coupling", "program": "dft", "known_error": "In our tests on 54 crystals with direct gaps over 1.2 eV, it missed the refractive index measured below the gap by 3% on average, while Abbe numbers were about a quarter too high, and absorption near the edge was often only half the measured."}, "notes": ["The onsets share the error of HSE06's gap. In our tests on 80 compounds of Cu or Ag, HSE06 missed the measured gap by 0.35 eV on average, and was usually too narrow.", "The remaining notes are on the crystal's structure and ground state.", "r²SCAN+rVV10 puts Cu's and Ag's filled d levels too high, so such a compound's gap is typically 1 to 2 eV too narrow, and can close."], "values": {"refractive_index_at_long_wavelengths": 1.91, "electronic_permittivity": 3.67, "refractive_index_at_589_nm": 1.96, "refractive_index_at_589_nm_by_polarisation": {"at 17° from a": 1.95, "along b": 1.95, "at 11° from c": 1.97}, "birefringence_at_long_wavelengths": 0.017, "birefringence_at_589_nm": 0.019, "abbe_number": 30, "onset_of_direct_absorption_at_1_per_μm_eV": 4.84, "onset_above_band_gap_eV": 1.27, "onset_of_direct_absorption_at_10_per_μm_eV": 5.18, "direct_absorption_at_589_nm_per_μm": 0, "efficiency_of_an_ideal_solar_cell_0.5_μm_thick_by_direct_absorption_percent": 0.0}, "structure": {"cell": {"a": 16.637, "b": 7.109, "c": 7.974, "beta": 96.53}, "sites": [["Ag", "4c", 0.25, 0.25, 0], ["Sr", "8f", 0.1042, 0.2235, 0.5752], ["Br", "4e", 0, 0.0731, 0.25], ["Br", "8f", 0.0874, 0.379, 0.9265], ["Br", "8f", 0.2195, 0.0831, 0.3161]], "relaxed_in": "r²SCAN+rVV10", "starting_structure": "a guess, made by putting other elements into another crystal's structure, and relaxing or resizing it with learned potentials"}, "ground_state": {"method": "r²SCAN+rVV10", "program": "dft", "energy_above_hull_meV_per_atom": 0, "magnetic_order": "none"}, "notes_on_the_results": {"notes": ["Every transition is moved up by 0.77 eV, which makes the least direct gap 3.60 eV, as in HSE06. The band gap in HSE06 is 3.57 eV, and without phonons nothing is absorbed between the two.", "The transition across r²SCAN+rVV10's least direct gap, at Γ, is forbidden or nearly so: its Kane energy 2|p|²/m is under 0.01 eV. The first transition at that point whose mean Kane energy is 1 eV or more lies 1.28 eV higher.", "Direct absorption that is under 1 per μm, but can still matter in a thick piece, begins at the least direct gap of 3.60 eV.", "Some polarisation reaches 1 per μm at 4.81 eV, and at 4.95 eV all of them do, a spread of 0.14 eV. The first polarisation lies perpendicular to the bc plane and the last along b, 90° apart.", "Up to 11 eV, the mean ε₂, smoothed by 0.1 eV, has a peak of 6.7 at 8.1 eV."]}, "run_times": {"this_property": ["HSE06 single point with band energies (16 atoms, 30 k-points, bands at 5 k-points): 22 s on 32 vCPUs (Intel Xeon).", "r²SCAN+rVV10 single point with independent-particle optics (16 atoms, 36 k-points, 177 bands, k·p interpolation between the k-points): 4.1 min on 4 vCPUs (Intel Xeon).", "r²SCAN+rVV10 single point with independent-particle optics (16 atoms, 36 k-points, 1 k-point for the optics, 55 empty bands): 92 s on 4 vCPUs (Intel Xeon).", "Together these used 34 vCPU-minutes."]}}